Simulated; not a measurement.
{"formula": "CaIn2Ga", "space_group": "P4/mmm", "property": "Bader charges", "method": {"name": "r²SCAN, with Bader's analysis of the density", "program": "our DFT code", "known_error": "In our tests on over 100 crystals, our DFT code's and VASP's mean charges of an element differed by 0.01 e in the median, and by about 0.3 e at most, in perchlorates, where our DFT code's match a calculation with all the electrons."}, "notes": ["A Bader charge is not an oxidation state: in a salt it's usually smaller, and in an alloy it also counts how the atoms share the space.", "Our own script averages the atoms' charges, and gives any maximum of the density on a bond between two like atoms of a non-metal or metalloid to those atoms.", "Electrons between the atoms, as in an electride, count as an atom's unless the density has a maximum there."], "structure": {"cell": {"a": 4.523, "c": 4.648}, "sites": [["Ca", "1a", 0, 0, 0], ["In", "2e", 0, 0.5, 0.5], ["Ga", "1c", 0.5, 0.5, 0]], "relaxed_in": "r²SCAN", "starting_structure": "a calculated one from the Alexandria database"}, "values": {"mean_charges_e": {"Ca": 1.29, "In": -0.36, "Ga": -0.57}, "mean_basin_volumes_Å3": {"Ca": 14.0, "In": 27.7, "Ga": 25.7}}, "ground_state": {"method": "r²SCAN", "program": "our DFT code", "energy_above_hull_meV_per_atom": 111, "magnetic_order": "none"}, "run_times": {"this_property": ["Our DFT code, r²SCAN single point with Bader charges (4 atoms, 2,178 k-points): 17 s on 4 vCPUs (AMD EPYC)."]}}